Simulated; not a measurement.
{"formula": "Fe2VO3(PO4)", "space_group": "Cm", "property": "electronic permittivity and Born charges", "method": {"name": "HSE06 perturbation theory, with the ions held, on the structure from r²SCAN+U (U = 2.5 eV on Fe and 1 eV on V), in its magnetic order", "program": "dft", "known_error": "In our tests of HSE06 on 15 magnetic insulators, beside four in which it gave no value or didn't finish, the electronic permittivity was typically 6% from the measured one, and no crystal's mean error was much over 10%, except in two compounds of Eu, whose values were 20 and 51% too high."}, "notes": ["The indices and the reflectance, at normal incidence, hold well below the gap and above the vibrations, and the polarisability is by Clausius and Mossotti's relation. A single permittivity is a mean over directions, and the single index and the reflectance follow from the mean electronic permittivity. The principal indices are listed lowest first, and the birefringence is their spread.", "Tensors have x along a and y in the plane of a and b, and a Born tensor is that of the atom at its site's listed position, with a row for each direction of the field. An element's sites are numbered in the structure's order.", "The remaining notes are on the crystal's structure and ground state.", "In our tests on oxides, the gap in r²SCAN with a U missed measured ones by 0.5 eV on average, and was about as often too wide as too narrow.", "r²SCAN+U can choose the wrong magnetic order, or give one to a crystal that really has none."], "caution": "Some of these results are doubtful; see the notes after them.", "values": {"electronic_permittivity": 4.24, "refractive_index": 2.06, "principal_refractive_indices": [1.961, 2.094, 2.118], "birefringence": 0.157, "reflectance_below_the_gap": 0.12, "electronic_polarisability_Å3_per_formula_unit": 15.8, "electronic_permittivity_tensor": [[3.88, 0, 0.14], [0, 4.39, 0], [0.14, 0, 4.46]], "born_charges_e": [{"site": "Fe", "mean": 2.72, "tensor": [[2.54, -0.09, 0], [-0.38, 2.7, -0.25], [0.1, -0.34, 2.93]]}, {"site": "V", "mean": 5.09, "tensor": [[5.09, 0, 0.07], [0, 4.89, 0], [-0.41, 0, 5.28]]}, {"site": "P", "mean": 4.52, "tensor": [[5.14, 0, -0.35], [0, 4.15, 0], [-0.48, 0, 4.26]]}, {"site": "O1", "mean": -1.99, "tensor": [[-1.45, 0, -0.86], [0, -0.82, 0], [-1.06, 0, -3.69]]}, {"site": "O2", "mean": -2.38, "tensor": [[-4.91, 0, 1.12], [0, -0.91, 0], [1.45, 0, -1.3]]}, {"site": "O3", "mean": -2.11, "tensor": [[-2.51, 0, -0.75], [0, -1.65, 0], [-0.6, 0, -2.17]]}, {"site": "O4", "mean": -2.06, "tensor": [[-1.78, 0.09, 0.24], [0.33, -2.34, -0.9], [0.13, -1.02, -2.07]]}, {"site": "O5", "mean": -2.22, "tensor": [[-1.44, 0.03, 0.15], [0.16, -3.19, -1.8], [0.31, -1.52, -2.05]]}]}, "structure": {"cell": {"a": 6.428, "b": 8.59, "c": 4.72, "beta": 101.43}, "sites": [["Fe", "4b", 0, 0.1916, 0], ["V", "2a", 0.2621, 0, 0.5944], ["P", "2a", 0.7341, 0, 0.4053], ["O", "2a", 0.1279, 0, 0.2471], ["O", "2a", 0.5303, 0, 0.533], ["O", "2a", 0.9165, 0, 0.6741], ["O", "4b", 0.2376, 0.3528, 0.2214], ["O", "4b", 0.2599, 0.1681, 0.7879]], "relaxed_in": "r²SCAN+U (U = 2.5 eV on Fe and 1 eV on V)", "starting_structure": "a calculated one from the Open Quantum Materials Database"}, "ground_state": {"method": "r²SCAN+U", "program": "dft", "energy_above_hull_meV_per_atom": 20, "magnetic_order": "ferromagnetic", "kind_of_order_is_decided_in_this_method": false}, "notes_on_the_results": {"notes": ["Where the gap without exact exchange is narrow or closed, as it is here, HSE06's electronic permittivity can be far off.", "The structure's stability wasn't tested in HSE06. In r²SCAN+U a vibration at Γ is imaginary, at 100i cm⁻¹.", "The remaining notes are on the crystal's structure and ground state.", "The magnetic order is undecided, since the lowest states are too close to rank with confidence."]}, "run_times": {"this_property": ["HSE06 single point (11 atoms, 75 k-points, spin-polarised): 5.3 min on 16 vCPUs (Intel Xeon).", "HSE06 DFPT permittivity and Born charges with their ground state (11 atoms, 75 k-points, further k-points of its own for the field's response, spin-polarised): 3.6 min on 32 vCPUs (Intel Xeon).", "Together these used 3.3 vCPU-hours."]}}